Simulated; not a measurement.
{"formula": "YAu4Zn6", "space_group": "P-6m2", "property": "relaxed structure and formation energy", "method": {"name": "r²SCAN", "program": "our DFT code", "known_error": "On alloys and other crystals with few anions or none in our tests, it missed measured formation enthalpies by 0.05 eV per atom and volumes by 1.5% on average. Its competing phases and elements may have used any of our builds. Put on one zero, their energies agreed within 0.13 meV per atom in nine of ten, but about one magnetic run in fifty ended in another state."}, "notes": ["A learned potential took the relaxation's first steps, and DFT finished it. No distortion of lower symmetry was looked for, except any that an order of spins or orbitals brings, so the crystal may be unstable against one.", "The values with spin–orbit coupling rest on a further run, with no atom moved. All the others leave it out. In our tests on six compounds, our DFT code and VASP differed by 0.01 eV per atom on average in the coupling's effect on the formation energy.", "The hull is built from a list of measured and predicted phases of these elements, in the same method. Most of those were relaxed by a learned potential and then loosely by DFT, which in a few left the potential's cell as it was.", "In our tests the cohesive energies of 22 transition metals missed by 0.4 eV per atom on average, and a compound carries its elements' errors in proportion.", "The states at the Fermi level are averaged over about 0.1 eV.", "A label such as Au1 counts that element's sites, in the structure's order.", "The formation energy is relative to hcp Y (ferromagnetic in r²SCAN, unlike the real metal; the moments lower that metal by about 40 meV per Y atom), fcc Au and hcp Zn.", "Our list of phases has no other structure of this formula, so none was compared."], "structure": {"cell": {"a": 7.362, "c": 4.1}, "sites": [["Y", "1a", 0, 0, 0], ["Au", "1c", "1/3", "2/3", 0], ["Au", "3k", 0.8061, 0.1939, 0.5], ["Zn", "3j", 0.5381, 0.4619, 0], ["Zn", "3k", 0.2046, 0.7954, 0.5]], "relaxed_in": "r²SCAN", "before_relaxation": {"source": "a calculated one from the Alexandria database", "space_group": "P-6m2", "cell": {"a": 7.489, "c": 4.119}, "sites": [["Y", "1a", 0, 0, 0], ["Au", "1c", "1/3", "2/3", 0], ["Au", "3k", 0.8079, 0.1921, 0.5], ["Zn", "3j", 0.5386, 0.4614, 0], ["Zn", "3k", 0.2045, 0.7955, 0.5]]}}, "values": {"formation_energy_eV_per_atom": -0.386, "energy_above_hull_meV_per_atom": 14, "cohesive_energy_eV_per_atom": 2.81, "band_gap_eV": 0.0, "states_at_fermi_level_per_eV_per_atom": 0.37, "unenhanced_sommerfeld_coefficient_mJ_per_K2_per_mol_of_atoms": 0.87, "density_g_per_cm3": 10.95, "volume_Å3_per_atom": 17.49, "magnetic_order": "none", "formation_energy_with_spin_orbit_eV_per_atom": -0.404, "band_gap_with_spin_orbit_eV": 0.0, "states_at_fermi_level_with_spin_orbit_per_eV_per_atom": 0.36, "dimensions_of_bonding": 3, "is_polar": false, "nearest_neighbours_Å": {"Au–Zn": 2.54, "Y–Au": 3.21}, "neighbours": {"Y": "6 Au at 3.21 Å and 12 Zn (6 at 3.32 and 6 at 3.71 Å)", "Au1": "9 Zn (3 at 2.61 and 6 at 2.63 Å)", "Au2": "6 Zn (2 at 2.54 and 4 at 2.67 Å), 2 Au at 3.08 Å and 2 Y at 3.21 Å", "Zn1": "5 Au (1 at 2.61 and 4 at 2.67 Å), 6 Zn (2 at 2.84 and 4 at 3.07 Å) and 2 Y at 3.71 Å", "Zn2": "4 Au (2 at 2.54 and 2 at 2.63 Å), 6 Zn (2 at 2.84 and 4 at 3.07 Å) and 2 Y at 3.32 Å"}, "lowest_mixture_of_other_formulas": [{"formula": "YAu6Zn6", "space_group": "P6/mmm", "share_of_atoms": 0.394, "formation_energy_eV_per_atom": -0.409, "structure_is_from": "Alexandria"}, {"formula": "YAu2Zn3", "space_group": "P6/mmm", "share_of_atoms": 0.364, "formation_energy_eV_per_atom": -0.538, "structure_is_from": "OQMD"}, {"formula": "AuZn3", "space_group": "Pm-3n", "share_of_atoms": 0.242, "formation_energy_eV_per_atom": -0.18, "structure_is_from": "the Materials Project"}], "energy_above_that_mixture_meV_per_atom": 14}, "notes_on_the_results": {"notes": ["The relaxed crystal is itself among the listed phases, one from Alexandria.", "No lower state came from starting with parallel spins."]}, "run_times": {"relaxation_and_ground_state": ["The learned potential PET-MAD, first guess at the structure, which DFT may not use (11 atoms): 18 s on 4 vCPUs (Intel Xeon).", "Our DFT code, r²SCAN single point, 5 runs (11 atoms): from 13 s (225 k-points, light settings) to 31 s (588 k-points) on 4 vCPUs (AMD EPYC), summing to 1.7 min.", "Our DFT code, r²SCAN relaxation (11 atoms, 225 k-points, 8 steps): 45 s on 4 vCPUs (AMD EPYC).", "Our DFT code, r²SCAN relaxation (11 atoms, 588 k-points, 6 steps): 21 s on 16 vCPUs (AMD EPYC).", "Our DFT code, r²SCAN single point with band energies (11 atoms, 270 k-points, bands at 120 k-points): 18 s on 16 vCPUs (AMD EPYC).", "Our DFT code, r²SCAN single point with density of states (11 atoms, 112 k-points, 896-point k-mesh for the density of states): 26 s on 4 vCPUs (AMD EPYC).", "Our DFT code, r²SCAN+SOC single point with density of states (11 atoms, 112 k-points, 896-point k-mesh for the density of states): 30 s on 16 vCPUs (AMD EPYC).", "Together these used 31 vCPU-minutes."]}}